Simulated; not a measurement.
{"formula": "MnAgAuZn", "space_group": "F-43m", "property": "orbital make-up of the electronic states", "method": {"name": "r²SCAN, with Löwdin's projections of the states", "program": "our DFT code", "known_error": "In our tests on 61 crystals, our DFT code and VASP agreed within 0.05 eV on a centre and 1 point on a share nine times in ten, but another choice of orbitals often changes a share by 10 to 60% of itself, and typically moves a centre by 0.1 eV, or by 0.3 for an early metal's d and 0.7 for a metal's p."}, "notes": ["Our DFT code projects the states on free atoms' orbitals, made orthogonal by Löwdin's method, and our own script averages over energy, so counts and shares are approximate.", "A shell's centre is the mean energy of the middle 80% of its filled states, over all its element's atoms, and its marks are the means around their 10% and 90% points. Its count includes its share of the bonds, so a formally empty shell has one too.", "In our tests against measurement (in arXiv:1505.05245 and arXiv:2007.11150), r²SCAN put the d states of Zn and Cd 1.6 to 3.2 eV too high.", "Energies are from the Fermi level, and states are counted down to −12 eV, or −17 for Zn 3d. A shell may have gaps between its marks, so its centre is a mean and needn't be a level. Weight in a distant band can pull a mark far out, and the centre too.", "Densities of states are of both spins, and are converged to about 5%, except beside narrow peaks and in dips. Those at the Fermi level are averaged over about 0.1 eV, so beside a steep edge they take in its tail.", "These states are calculated without spin–orbit coupling, which would split Au 5d.", "The remaining notes are on the crystal's structure and ground state.", "r²SCAN can give a metal moments that are too large, or that the real one lacks, and can choose the wrong order."], "caution": "Some of these results are doubtful; see the notes after them.", "values": {"filled_shells": {"Mn 3d": {"electrons_per_atom": 5.5, "centre_eV": -3.5, "lower_mark_eV": -5.7, "upper_mark_eV": -1.9}, "Ag 4d": {"electrons_per_atom": 9.8, "centre_eV": -5.39, "lower_mark_eV": -6.7, "upper_mark_eV": -4.0}, "Au 5d": {"electrons_per_atom": 9.7, "centre_eV": -5.18, "lower_mark_eV": -6.7, "upper_mark_eV": -3.6}, "Zn 3d": {"electrons_per_atom": 10.0, "centre_eV": -7.7, "lower_mark_eV": -7.9, "upper_mark_eV": -6.7}}, "states_at_the_fermi_level_per_eV_per_atom": 0.35, "mean_states_per_eV_per_atom_in_ranges_from_the_fermi_level": {"−1.5 to 0 eV": 0.33, "−0.3 to 0 eV": 0.34, "0 to 0.3 eV": 0.37, "0 to 1.5 eV": 0.35}, "shares_at_the_fermi_level_percent": {"Mn 3d": 32, "Au 5d": 4, "Ag 4d": 3, "the rest": 60}, "states_at_the_fermi_level_per_eV_per_atom_of_its_element": {"Mn 3d": 0.45, "Ag 4d": 0.042, "Au 5d": 0.062, "Zn 3d": 0.005}}, "structure": {"cell": {"a": 6.343}, "sites": [["Mn", "4a", 0, 0, 0], ["Ag", "4c", 0.25, 0.25, 0.25], ["Au", "4d", 0.75, 0.75, 0.75], ["Zn", "4b", 0.5, 0.5, 0.5]], "relaxed_in": "r²SCAN", "starting_structure": "a calculated one from the Alexandria database"}, "ground_state": {"method": "r²SCAN", "program": "our DFT code", "energy_above_hull_meV_per_atom": 45, "magnetic_order": "ferromagnetic"}, "notes_on_the_results": {"notes": ["Within 1.5 eV of the Fermi level the density of states, per eV and atom and averaged over about 0.1 eV, is highest (0.50) at the upper end of that range. Within 1.5 eV of the Fermi level it is lowest (0.27) at +0.95 eV.", "The rest of the states lies in shells that aren't named, such as most elements' outer s, or in no orbital, as between the atoms. At the Fermi level it is so large that the named shells are a poor description. Most metals' empty p shells aren't projected on, so their neighbours' counts and shares take in part of that weight."]}, "run_times": {"this_property": ["Our DFT code, r²SCAN single point with density of states (4 atoms, 10×10×10 k-mesh, 18×18×18 k-mesh for the density of states, spin-polarised): 83 s on 4 vCPUs (Intel Xeon)."]}}